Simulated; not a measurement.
{"material": "amorphous SiO₂/largely crystalline HfO₂ with an oxide layer of 50% Ca and 50% Pb", "family": "dipole layers between amorphous silica and largely crystalline hafnia", "design": {"dopant": "Ca", "codopant": "Pb", "share": 50}, "added_cations_1e14_per_cm2": {"Ca": 3.63, "Pb": 3.63}, "method": "Learned potentials made this structure. NEP89 quenched the two films, and PET-MAD relaxed them, and then, with every mass set to 25 u, melted the middle of the stack at 5000 K, held it at 3200 K for 4.5 ps, cooled it to 1400 K in 9 ps and then to 100 K, and relaxed it. r²SCAN at 500 eV (PAW, Γ point, dipole correction) then relaxed it for up to 12 steps, towards 0.12 eV/Å. Atoms tagged 0 stayed where the potentials put them, and those tagged 2 moved as one body. The undoped stacks' and crystalline oxides' values were calculated beforehand in the DFT code, with the same PAW files. A threshold shift is the vacuum step of a blank, which is the same stack with a layer of HfO₂, less this stack's.", "check_against_measurements": "This method missed its check: for six elements, differences between mean shifts were 0.32 V off, where 0.25 was allowed and predicting no change gives 0.44. That supports a large change's direction, and not its size. The other quantities are unchecked. No measured shift was compared for Ca. No measured shift was compared for Pb.", "limits": "There is no silicon channel, gate metal or fixed charge, and the layer was put at the interface by hand. The potentials have no explicit long-range electrostatics. PET-MAD's energies favour large dipoles more than r²SCAN's do, so it probably exaggerates differences between layers. The slab's free faces can set its gap. The melt's height is fixed by an assumed volume for each oxide, which the added thickness mostly repeats.", "note": "This is one small glass. Its step scatters from glass to glass by 0.6 to 1.2 V, depending on the layer, so only the mean of many is a prediction. A state's shares are as the DFT code divides it among the atoms, and another division would give other shares.", "zero_of_the_shifts": "The blank only adds HfO₂ to HfO₂, which should shift nothing, yet its vacuum step lies 0.26 ± 0.05 V from that of the stack with no layer, for an unknown cause. So the zero of these shifts is unsure by about that much, and those from the blank were mostly more negative than the measured ones.", "threshold_shift_of_all_cells_V": {"mean": -0.841, "standard_error": 0.073, "cells": 128, "mean_from_the_stack_with_no_layer": -0.576}, "r2SCAN": {"vacuum_step_hafnia_less_silica_eV": 0.764, "slab_gap_eV": 3.331, "highest_filled_state_shares": {"O": 0.79, "Si": 0.0, "Hf": 0.03, "Pb": 0.17, "Ca": 0.0}, "lowest_empty_state_shares": {"O": 0.52, "Si": 0.16, "Hf": 0.01, "Pb": 0.3, "Ca": 0.01}, "threshold_shift_V": -2.555, "largest_force_left_eV_per_angstrom": 0.092, "dopants": {"Ca": {"effective_coordination_number": 4.86, "oxygen_bond_angstrom": 2.335, "share_of_its_oxygens_on_Si": 0.56, "share_of_its_oxygens_on_Hf": 0.44}, "Pb": {"effective_coordination_number": 2.8, "oxygen_bond_angstrom": 2.267, "share_of_its_oxygens_on_Si": 0.45, "share_of_its_oxygens_on_Hf": 0.55}}, "Si_O_Si_bridges": 43, "oxygens_on_one_Si": 9, "O_O_bonds": 0}, "structure_from_the_learned_potentials": {"cell_angstrom": [10.5, 10.5, 29.0], "elements": "O O Si O Si O Si O O O O Si O Si O O Si O O O O O O Si O O O O Si O O O Si Si Si O O Si O O Si O Si O O Si Si O O Si O Si Si O Si Si O O O O O O O O O O O Si O O Si Si Hf O O Hf O Hf Hf O O O O O O Hf O Hf O O O O O Hf Hf O Hf Hf O O Hf Hf O O Hf Hf Hf O O Hf O Hf O O O O O O Hf Hf O O O Hf O Hf O O O O O O O O O O O O Hf O O O Hf Hf O O Pb Ca Ca Pb Pb O Pb O O Ca O Ca O O", "tags": "1110001100010010101011111100111101111010010011000101000010111001101101012222221122122222112122221221112112112121112222121212112111211111211211211111111111111111", "positions_angstrom": [[7.269, 2.511, 10.282], [6.47, 7.695, 13.591], [1.64, 8.17, 11.037], [10.055, 2.446, 8.917], [4.059, 4.326, 5.967], [10.076, 6.903, 7.759], [6.743, 9.113, 12.944], [0.79, 3.391, 11.12], [9.13, 8.247, 5.88], [6.52, 6.773, 7.722], [8.006, 0.011, 5.812], [4.647, 9.395, 10.554], [5.602, 4.932, 5.901], [1.937, 6.441, 5.659], [1.359, 7.317, 9.651], [5.473, 0.71, 6.55], [8.129, 5.155, 11.079], [7.048, 4.171, 7.954], [8.37, 6.449, 11.898], [9.766, 10.467, 7.665], [9.059, 0.179, 10.072], [5.468, 8.183, 9.749], [4.771, 0.294, 9.736], [3.964, 1.618, 9.252], [5.021, 2.867, 9.093], [0.116, 8.958, 11.108], [3.003, 5.303, 5.121], [2.064, 6.485, 7.285], [7.96, 1.04, 14.279], [7.951, 3.985, 12.275], [3.458, 5.581, 9.821], [6.946, 10.245, 14.119], [3.913, 1.186, 6.394], [8.98, 9.109, 10.652], [6.45, 3.607, 9.358], [4.005, 2.804, 14.596], [1.713, 1.503, 12.658], [9.46, 9.825, 6.175], [6.642, 4.971, 10.286], [7.665, 1.368, 8.007], [1.809, 9.397, 5.917], [8.219, 8.084, 9.616], [6.841, 5.403, 6.899], [6.835, 9.361, 7.926], [8.143, 9.25, 12.025], [0.066, 3.762, 9.725], [6.793, 7.977, 8.781], [0.389, 10.054, 5.391], [3.007, 0.001, 5.684], [4.576, 3.432, 13.226], [3.948, 2.685, 5.675], [2.646, 5.101, 8.612], [1.074, 7.456, 8.12], [0.328, 6.162, 5.354], [9.141, 1.09, 8.681], [9.542, 6.713, 6.232], [3.261, 3.686, 12.228], [3.537, 4.511, 7.448], [5.648, 2.475, 12.403], [5.283, 4.863, 13.437], [9.301, 4.711, 10.013], [3.166, 1.264, 7.839], [1.465, 8.93, 7.48], [1.176, 4.465, 8.739], [5.436, 9.512, 11.97], [2.218, 7.992, 5.155], [9.506, 0.732, 14.607], [7.187, 2.585, 11.917], [8.254, 5.712, 6.119], [2.802, 2.026, 10.261], [6.946, 0.243, 7.056], [2.157, 2.621, 11.636], [9.792, 8.859, 23.441], [2.788, 2.362, 21.872], [8.037, 4.766, 23.868], [8.04, 0.952, 22.353], [9.786, 2.364, 21.87], [4.539, 0.952, 22.356], [1.002, 5.164, 18.312], [8.02, 3.809, 19.944], [2.788, 7.61, 21.856], [1.04, 10.004, 23.873], [8.046, 6.48, 20.107], [8.043, 10.008, 23.874], [9.79, 5.083, 22.053], [6.29, 8.861, 23.445], [6.288, 10.337, 22.064], [1.041, 6.198, 22.336], [7.631, 5.739, 16.246], [6.225, 4.022, 18.175], [4.536, 10.008, 23.879], [1.365, 1.056, 16.761], [9.795, 7.61, 21.853], [2.79, 3.615, 23.454], [6.289, 3.619, 23.449], [8.038, 2.322, 23.825], [2.784, 2.725, 19.826], [9.788, 3.616, 23.452], [9.791, 10.337, 22.058], [6.398, 9.28, 18.134], [4.709, 10.461, 18.442], [4.469, 5.215, 18.558], [4.541, 2.32, 23.829], [2.889, 3.89, 18.232], [6.305, 7.891, 19.794], [1.04, 0.951, 22.352], [9.698, 2.708, 19.715], [1.015, 8.977, 19.924], [1.04, 7.562, 23.812], [9.823, 7.801, 19.714], [1.04, 4.76, 23.87], [8.031, 5.311, 18.233], [1.07, 4.563, 16.381], [4.567, 8.958, 19.935], [6.29, 5.084, 22.048], [8.042, 7.568, 23.807], [6.285, 2.363, 21.869], [2.792, 5.08, 22.056], [2.754, 7.92, 19.707], [8.04, 6.201, 22.334], [4.49, 6.474, 20.226], [4.541, 4.764, 23.87], [8.055, 9.019, 20.093], [2.789, 8.859, 23.444], [1.195, 1.232, 20.002], [8.057, 10.45, 18.688], [1.035, 2.317, 23.826], [4.352, 0.94, 16.77], [9.612, 1.315, 18.227], [4.537, 5.297, 16.467], [6.292, 7.613, 21.855], [2.8, 9.566, 18.216], [9.626, 3.944, 18.027], [4.357, 1.238, 20.01], [9.72, 9.294, 18.159], [8.068, 1.242, 20.282], [4.543, 7.567, 23.807], [2.709, 6.519, 18.229], [6.324, 2.719, 19.768], [2.79, 10.335, 22.06], [9.842, 6.467, 18.191], [4.562, 3.77, 20.115], [4.54, 6.199, 22.335], [0.91, 10.466, 18.397], [2.011, 7.286, 12.276], [1.021, 6.471, 20.204], [5.87, 7.203, 16.15], [10.148, 2.478, 16.246], [5.623, 2.795, 16.321], [2.899, 0.614, 15.205], [2.74, 5.208, 15.179], [3.028, 9.067, 10.67], [4.225, 6.384, 11.855], [8.091, 1.462, 12.621], [6.188, 6.559, 18.319], [7.486, 5.695, 13.887], [7.444, 2.245, 15.176], [10.27, 0.545, 12.535], [6.46, 1.319, 18.311], [0.96, 3.774, 19.874]]}, "structure_after_r2SCAN": {"cell_angstrom": [10.5, 10.5, 29.0], "elements": "O O Si O Si O Si O O O O Si O Si O O Si O O O O O O Si O O O O Si O O O Si Si Si O O Si O O Si O Si O O Si Si O O Si O Si Si O Si Si O O O O O O O O O O O Si O O Si Si Hf O O Hf O Hf Hf O O O O O O Hf O Hf O O O O O Hf Hf O Hf Hf O O Hf Hf O O Hf Hf Hf O O Hf O Hf O O O O O O Hf Hf O O O Hf O Hf O O O O O O O O O O O O Hf O O O Hf Hf O O Pb Ca Ca Pb Pb O Pb O O Ca O Ca O O", "tags": "1110001100010010101011111100111101111010010011000101000010111001101101012222221122122222112122221221112112112121112222121212112111211111211211211111111111111111", "positions_angstrom": [[7.239, 2.51, 10.291], [6.32, 7.618, 13.428], [1.61, 8.174, 11.038], [10.055, 2.446, 8.917], [4.059, 4.326, 5.967], [10.076, 6.903, 7.759], [6.648, 9.062, 12.881], [0.781, 3.47, 11.086], [9.13, 8.247, 5.88], [6.52, 6.773, 7.722], [8.006, 0.011, 5.812], [4.605, 9.39, 10.513], [5.602, 4.932, 5.901], [1.937, 6.441, 5.659], [1.317, 7.329, 9.654], [5.473, 0.71, 6.55], [8.112, 5.148, 11.098], [7.048, 4.171, 7.954], [8.367, 6.442, 11.908], [9.766, 10.467, 7.665], [9.045, 0.173, 10.064], [5.452, 8.193, 9.719], [4.74, 0.293, 9.704], [3.942, 1.63, 9.257], [5.005, 2.874, 9.088], [0.075, 8.948, 11.113], [3.003, 5.303, 5.121], [2.064, 6.485, 7.285], [7.809, 0.945, 14.276], [7.914, 3.976, 12.289], [3.42, 5.62, 9.81], [6.835, 10.14, 14.096], [3.913, 1.186, 6.394], [8.952, 9.099, 10.649], [6.437, 3.614, 9.366], [3.848, 2.703, 14.518], [1.58, 1.523, 12.597], [9.46, 9.825, 6.175], [6.624, 4.972, 10.296], [7.665, 1.368, 8.007], [1.809, 9.397, 5.917], [8.218, 8.071, 9.598], [6.841, 5.403, 6.899], [6.835, 9.361, 7.926], [8.071, 9.243, 11.993], [0.04, 3.791, 9.701], [6.793, 7.977, 8.781], [0.389, 10.054, 5.391], [3.007, 0.001, 5.684], [4.464, 3.425, 13.24], [3.948, 2.685, 5.675], [2.63, 5.091, 8.61], [1.074, 7.456, 8.12], [0.328, 6.162, 5.354], [9.141, 1.09, 8.681], [9.542, 6.713, 6.232], [3.202, 3.696, 12.184], [3.537, 4.511, 7.448], [5.572, 2.532, 12.38], [5.156, 4.867, 13.487], [9.258, 4.714, 9.995], [3.166, 1.264, 7.839], [1.465, 8.93, 7.48], [1.146, 4.474, 8.69], [5.371, 9.544, 11.927], [2.218, 7.992, 5.155], [9.36, 0.651, 14.59], [7.114, 2.595, 11.928], [8.254, 5.712, 6.119], [2.76, 2.024, 10.243], [6.946, 0.243, 7.056], [2.098, 2.636, 11.609], [9.106, 8.762, 23.396], [2.102, 2.264, 21.827], [7.351, 4.668, 23.822], [7.354, 0.854, 22.307], [9.1, 2.267, 21.824], [3.853, 0.854, 22.31], [0.344, 5.075, 18.294], [7.34, 3.704, 19.899], [2.102, 7.512, 21.81], [0.354, 9.906, 23.828], [7.352, 6.374, 20.05], [7.357, 9.911, 23.828], [9.104, 4.985, 22.008], [5.604, 8.763, 23.4], [5.602, 10.239, 22.018], [0.355, 6.1, 22.29], [7.055, 5.552, 16.209], [5.555, 3.904, 18.126], [3.85, 9.91, 23.833], [0.832, 1.078, 16.892], [9.109, 7.513, 21.808], [2.104, 3.518, 23.408], [5.603, 3.521, 23.403], [7.352, 2.225, 23.779], [2.098, 2.628, 19.791], [9.102, 3.519, 23.406], [9.105, 10.239, 22.012], [5.73, 9.169, 18.095], [4.046, 10.334, 18.41], [3.789, 5.098, 18.502], [3.855, 2.223, 23.784], [2.184, 3.808, 18.194], [5.625, 7.773, 19.734], [0.354, 0.853, 22.306], [9.03, 2.598, 19.699], [0.343, 8.882, 19.896], [0.354, 7.464, 23.766], [9.148, 7.706, 19.67], [0.354, 4.662, 23.824], [7.376, 5.185, 18.244], [0.409, 4.512, 16.318], [3.902, 8.864, 19.9], [5.604, 4.986, 22.002], [7.356, 7.47, 23.761], [5.599, 2.265, 21.823], [2.106, 4.983, 22.01], [2.091, 7.816, 19.666], [7.354, 6.103, 22.288], [3.827, 6.376, 20.159], [3.855, 4.667, 23.824], [7.379, 8.911, 20.05], [2.103, 8.761, 23.398], [0.496, 1.135, 20.002], [7.392, 10.335, 18.655], [0.349, 2.22, 23.78], [3.781, 0.787, 16.684], [8.964, 1.204, 18.202], [3.849, 5.171, 16.415], [5.606, 7.516, 21.809], [2.135, 9.46, 18.176], [8.987, 3.848, 18.02], [3.688, 1.144, 19.942], [9.057, 9.188, 18.114], [7.387, 1.142, 20.232], [3.857, 7.469, 23.761], [2.045, 6.428, 18.186], [5.639, 2.609, 19.731], [2.104, 10.237, 22.014], [9.16, 6.369, 18.154], [3.874, 3.673, 20.058], [3.854, 6.102, 22.289], [0.239, 10.366, 18.412], [1.976, 7.308, 12.29], [0.347, 6.374, 20.141], [5.268, 6.912, 16.019], [9.58, 2.439, 16.29], [5.26, 2.53, 16.299], [2.23, 0.508, 15.294], [2.131, 4.912, 15.083], [2.992, 9.061, 10.63], [4.202, 6.387, 11.931], [7.964, 1.442, 12.647], [5.511, 6.455, 18.22], [7.38, 5.706, 13.934], [7.26, 2.088, 15.239], [10.179, 0.505, 12.56], [5.805, 1.211, 18.263], [0.289, 3.681, 19.857]]}, "run_times": ["melt and quench of 2 cells with the learned potential PET-MAD, 64 runs (160 atoms): 2,418 to 5,605 s each on 4 vCPUs (AMD EPYC, Intel Xeon).", "r²SCAN relaxation, 128 runs (160 atoms): 101 to 1,026 s each on 16 vCPUs (AMD EPYC, Intel Xeon).", "HSE06 single point, 4 runs (160 atoms): 413 to 654 s each on 16 vCPUs (AMD EPYC)."]}